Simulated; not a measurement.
{"formula": "Mg3Al2Si3O12", "space_group": "Ia-3d", "property": "point defect", "of": {"defect": "Al vacancy"}, "method": {"name": "r²SCAN supercell at one k-point, searched from several starting structures in PBEsol, corrected for its size, and set against HSE06's band edges", "program": "VASP 6.6.1, with our DFT code for the band edges and the permittivity, and pydefect 0.10.1 for the correction", "known_error": "This sort of defect wasn't checked systematically, but donors' levels deeper than 0.1 eV were 0.4 eV from measured ones on average, and anion vacancies' 0.6 eV, and localised holes were up to 0.8 eV too deep; formation energies were 0.5 eV off for Schottky and Frenkel pairs, nearly all in halides, and a like calculation of neutral oxygen vacancies was 0.8 eV off."}, "notes": ["At a charge of −1 or above, the vacancy's holes can bond the anions around it in many ways. So further starting structures brought those anions together, or moved one towards the empty site. The most promising new structures, if any, were also relaxed in r²SCAN, and count where it finds them clearly lower. A still lower one isn't ruled out.", "The remaining notes are on the crystal's structure and ground state.", "The gap in r²SCAN is typically 20 to 30% too narrow, by our tests."], "caution": "Some of these results are doubtful; see the notes after them.", "values": {"host_band_gap_eV": 7.05, "stable_charges": null, "transition_levels": [{"charges": "0/-2", "above_valence_band_eV": null, "below_conduction_band_eV": null}, {"charges": "-2/-3", "above_valence_band_eV": 2.62, "below_conduction_band_eV": 4.43, "kind": "hole localised at the defect"}], "formation_energy_with_fermi_level_at_valence_band_top_eV": {"+3": 4.73, "+2": 5.25, "+1": 6.24, "0": null, "-1": 9.16, "-2": 10.45, "-3": 13.07}, "formation_energy_with_fermi_level_in_mid_gap_eV": 2.49, "growth_for_these_energies": {"favours_the_defect": "most", "chemical_potentials_from_elements_at_0_K_eV": {"Al": -6.62}, "in_equilibrium_with": ["the phases into which the crystal would decompose, in its place", "O₂ gas at 1000 K and 1 bar", "solid MgAl₂O₄ from the Materials Project", "solid Al₂SiO₅ from the Materials Project", "solid MgSiO₃ from the Materials Project"]}, "opposite_growth": {"chemical_potentials_from_elements_at_0_K_eV": {"Al": -1.44}, "in_equilibrium_with": ["the phases into which the crystal would decompose, in its place", "elemental Si", "solid MgAl₂O₄ from the Materials Project", "solid Al₂SiO₅ from the Materials Project", "solid MgSiO₃ from the Materials Project"], "adds_to_formation_energy_eV": 5.18}, "unpaired_electrons": {"-2": 1, "-3": 0}, "capture_of_a_carrier": {"charge_before": -2, "captures": "electron", "zero_phonon_line_eV": 4.43, "relaxation_energy_eV": 1.49, "mean_phonon_energy_meV": 81, "huang_rhys_factor": 18.3, "classical_barrier_to_nonradiative_capture_eV": 1.45, "emission_peak_if_radiative_eV": 2.94, "emission_width_at_300_K_eV": 0.86}}, "structure": {"cell": {"a": 11.449}, "sites": [["Mg", "24c", 0.125, 0, 0.25], ["Al", "16a", 0, 0, 0], ["Si", "24d", 0.375, 0, 0.25], ["O", "96h", 0.033, 0.5506, 0.3467]], "relaxed_in": "r²SCAN", "starting_structure": "a measured one from the Crystallography Open Database"}, "ground_state": {"method": "r²SCAN", "program": "our DFT code", "energy_above_hull_meV_per_atom": 17, "magnetic_order": "none"}, "notes_on_the_results": {"notes": ["Charges from +3 to −3 were calculated, in a supercell of 80 atoms whose images lie 9.9 Å apart. There, at one mean-value k-point, away from Γ, VASP relaxed 47 defect structures with PBEsol, and then, with r²SCAN, the best at each charge that the defect held. A relaxation stops, often at its first step in the second functional, once it is predicted to gain under 4 meV more in the first or 8 meV in the second, and that gain is counted. One that runs out of steps may have up to 50 meV left. The size correction (after Kumagai and Oba) uses a static permittivity of 13.1.", "Aligned by the mean electrostatic potential, HSE06's valence-band top lies 0.89 eV below r²SCAN's, and its conduction-band bottom 0.14 eV above r²SCAN's, whose gap is 6.03 eV with the supercell's settings. Unless it is said below, a deep level stays put while those edges move, so its depth changes by that edge's shift.", "The level (0/−2) isn't settled: at a charge of 0, its hole might trap itself in so polar a crystal, and no distortion that would trap it was calculated. At the level (−2/−3) the hole is localised on a single O (one with 2 Mg and 1 Si neighbours). Its energy is taken from the orbital that it empties, in the distorted cell with that orbital filled, since r²SCAN would spread it out, and moves with the valence-band top from r²SCAN to HSE06.", "At a charge of −3, its 6 nearest O (at first 1.89 Å away) move about 0.2 Å outwards. At a charge of +1, one O atom nearby moves 1.5 Å towards the site, and then has 2 O at 1.48 Å. At a charge of +2, with one unpaired electron and 49% of the atoms' spin on two O, one O atom nearby moves 1.5 Å towards the site, and then has 2 O at 1.45 to 1.48 Å. At a charge of +3, with two unpaired electrons and 55% of the atoms' spin on two O, one O atom nearby moves 1.5 Å, and then has 2 O at 1.45 Å. At a charge of −2 the defect has the localised hole. 75% of its orbital is on one O, with 9% on another O nearby. The first O's bond to Si, of 1.58 Å, lengthens by 0.09 Å, and its 2 bonds to Mg, of 2.00 to 2.04 Å, lengthen by between 0.13 and 0.22 Å.", "At a charge of −1 it or the atoms near it can rearrange, but the best such structure that was found misses being stable by 0.12 eV where it comes nearest: its 6 nearest O (at first 1.89 Å away) move by up to 0.3 Å outwards and 0.3 Å inwards, and two O have formed a bond of 1.48 Å.", "These energies put the crystal 17 meV per atom above its competing phases of other formulas, which is within the functional's error, so it is taken as level with them, which narrows the chemical potentials' range or fixes them.", "At a charge of −2 the defect can capture an electron from the conduction-band bottom, which frees 4.43 eV. The atoms then move, by 2.0 amu^½ Å in mass-weighted distance, and give 1.49 eV to phonons, so the emission peaks at 2.94 eV. Of that relaxation, 0.50 eV is the correction for the cell's size, mostly for the ions' polarisation beyond it. The motion and its forces are only those within the cell. By the forces that set off that motion, the phonons' mean energy is 81 meV, and so the Huang–Rhys factor is 18. That makes the band 0.82 eV wide at half its height in the cold, and 0.86 eV at 300 K. The two states' parabolas cross 1.5 eV up, which is the classical barrier to capture without light. Any error in HSE06's gap passes into these energies. Stiff modes rule the phonons' mean energy, so the Huang–Rhys factor is a lower bound. In our tests in GaN, this method's emission peaks were 0.15 to 0.9 eV too low.", "These further numbers aren't settled. A state at a charge of 0 isn't counted, since this method can't put a further, loosely held hole on the same footing as the trapped first one. If it is counted, then by r²SCAN's own states, at +3, +2, +1, 0, −1, −2 and −3, without the trapped one, (+1/0) lies 1.38 eV above the valence-band top, and (0/−1) lies 1.53 eV above the valence-band top.", "With the Fermi level at the conduction-band bottom, Mg on Al's site and a distant vacancy of Mg together cost 2.0 eV less, so there this vacancy may turn into such a pair. With the Fermi level at the valence-band top, Si on Al's site and a distant vacancy of Si together cost 5.5 eV less, so there this vacancy may turn into such a pair. By this method a hole also traps itself in the perfect crystal, by 1.09 eV, so no more than the rest of its depth binds it to the defect. Whether a charge more positive than 0 is stable isn't known, since that turns on an energy that this method can't give.", "These numbers aren't settled, and are only for information. The charges that came out stable are +3, +2, +1, −2 and −3. With the Fermi level at the valence-band top, the formation energy came out at 8.98 eV or less at a charge of 0. A bound isn't a run's energy, but that of the next charge with a weakly bound carrier added. Counted from the valence-band top, the runs put the level (+3/+2) at 0.52 eV, the level (+2/+1) at 0.99 eV and the level (+1/−2) at 1.40 eV.", "O₂ is taken as no richer than at 1000 K and 1 bar, and all else is at 0 K. With the Fermi level less than 2.70 eV below the conduction-band bottom its energy is below zero, so it would form until it had pushed the Fermi level back.", "The size correction reaches 2.1 eV, so the energy at a charge of −3 is less sure. Each charge's spin was chosen at a k-point that splits degenerate levels, and in PBEsol unless another came close there, so a higher one may be the true one. Only the nearest neighbours are listed, so longer bonds may be left out. HSE06 often makes so wide a gap too narrow, by a few tenths of an eV or, in the widest, by over 2 eV, so levels may lie further from one edge or both than is given, and one just inside the true gap may be missed. The edges' error also passes into the formation energies of charged states, and of those with a shallow or localised carrier."]}, "run_times": {"this_property": ["Our DFT code, r²SCAN single point (80 atoms, 3×3×3 k-mesh): 8 s on 16 vCPUs (AMD EPYC).", "Our DFT code, HSE06 single point (80 atoms, 2×2×2 k-mesh): 2.9 min on 16 vCPUs (AMD EPYC).", "Our DFT code, r²SCAN single point with band energies (80 atoms, 3×3×3 k-mesh, bands at 4 k-points): 12 s on 16 vCPUs (AMD EPYC).", "Our DFT code, r²SCAN DFPT Γ-point phonons, permittivity and Born charges with their ground state (80 atoms, 3×3×3 k-mesh, further k-points of its own for the field's response): 2.5 min on 16 vCPUs (AMD EPYC).", "pydefect, finite-size charge corrections, 59 runs: 2 to 3 s each on 4 vCPUs, summing to 2.0 min.", "Its runs, timed or not, include those on the perfect crystal, and any on an element, but not those behind its hull of competing phases."]}}